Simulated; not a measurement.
{"property": "how strain changes a hop's barrier", "host": "hexagonal La2O3", "formula": "La2O3", "defect": "an interstitial Sb", "symbol": "Sb_i", "method": "Plane-wave PAW DFT, in a supercell of 120 sites with one k-point away from Γ, Gaussian smearing of 0.01 eV and no symmetry, at 0 K and without vibrations, dispersion or spin–orbit coupling. The starts are the lowest form and the highest saddle of the lowest path for long-range travel that a search with elastic bands had found in r²SCAN, without strain and with an older build. r²SCAN relaxed the atoms to 0.005 eV/Å without strain, and to 0.01 at each strain of the series. The saddle, to twice those forces, came from a minimum-mode search that tested its curvature and order once but not its ends, and was mostly followed by relaxations across that mode and our own Newton steps along it. HSE06 and PBEsol each moved the atoms again, without strain. Each method has its own lattice and elastic constants, and its cutoff's middle is 570 eV in r²SCAN, 510 eV in HSE06 and 510 eV in PBEsol. Each relaxed cell was searched for lower electronic states. A strained one starts from the unstrained structure and magnetic order, so another form may come lower under strain. Dipoles come from the stress less the perfect supercell's, averaged over the defect's own symmetry. Charged formation energies have Kumagai and Oba's correction, with r²SCAN's static permittivity and its slope in the strain. Their dipoles take the band edge's own slope, in place of the program's estimated offset. A barrier is a plain difference of energies.", "known_error": "This kind missed its check against measurements. The main methods missed five measured migration volumes, all small, by 93% of their mean size on average. Only one was in a host with a gap, germanium, where r²SCAN has the right sign but over twice the size. No saddle's anisotropy was checked. A migration volume can depend on the supercell's size, mostly in oxides and Ge. In r²SCAN a larger supercell changed 13 of 77 migration volumes by over 10% and 0.5 Å³, with a median of 19% among those. Ten of them were among the 32 in oxides, and two among the five in Ge.", "definitions": "Strain and stress are positive in tension. The conventional cell's a lies along x and its b in the plane of x and y, and tensors are listed as xx, yy, zz, yz, xz and xy. The elastic dipole is minus the formation energy's slope in the strain, with the atoms' chemical potentials fixed. The relaxation volume is that energy's slope in the pressure, where 1 Å³ is 6.24 meV/GPa. It's the crystal's change of volume at a fixed number of sites. An atom's listed neighbours are only its nearest, and may leave out bonds that are over about a tenth longer. A charged defect's values depend on where its electrons go, and have the Fermi level tied to the valence band's top unless they name the conduction band. Where a strain splits either edge, dipoles and slopes take its mean. In this host two valleys of the valence band's top are nearly level, so its slope is a blend of theirs. The barrier is the saddle's energy over the lowest form's, which needn't lie beside it, and leaves out the defect's formation. The migration dipole is the saddle's less the mean over the lowest form's orientations, and a positive migration volume means that pressure raises the barrier. Under biaxial strain the crystal is a film on the named plane with a free face, and under uniaxial stress a bar along the named direction with free sides, both by linear elasticity. Slopes are for the printed orientation under each equivalent plane or direction. The series takes at each sign the one that lowers the energy most, as if the defect could turn, and does so for the form and the saddle separately, so it gives the easiest copy of this hop, which needn't be enough for long-range travel. The barrier's slopes hold only while a strain splits the lowest form's orientations by less than kT.", "notes": ["The search for this path had a higher r²SCAN barrier in a larger supercell, so the barrier here, and any rate from it, probably depends on the cell's size.", "This charge needn't be the stable one at a given Fermi level.", "Without strain, one such path runs only within one plane, or any equivalent one, and the search found none as low that spreads further."], "host_crystal": {"space_group": "P-3m1", "a_b_c_Å": {"r²SCAN": [3.935, 3.935, 6.127], "HSE06": [3.919, 3.919, 6.139], "PBEsol": [3.906, 3.906, 6.041]}, "volume_per_atom_Å3": {"r²SCAN": 16.43, "HSE06": 16.33, "PBEsol": 15.97}, "bulk_modulus_GPa": {"r²SCAN": 116, "HSE06": 117, "PBEsol": 117}, "elastic_constants_in_r²SCAN_GPa": {"C11": 212, "C12": 127, "C13": 85, "C14": 31, "C24": -31, "C33": 134, "C44": 64, "C56": 31, "C66": 43}, "band_gap_eV": {"r²SCAN": 4.23, "HSE06": 5.28, "PBEsol": 3.77}, "gap_under_pressure_meV_per_GPa": {"r²SCAN": 1.8, "HSE06": 5.2, "PBEsol": 2.1}}, "lowest_form": {"charge": -1, "net_spin_μB": 0, "structure_in_r²SCAN": {"point_group_within_0.1_Å": "-1", "in_words": "One Sb lies between the sites, with 2 O at 2.28 Å and 2 La at 2.80 Å. One O has 1 Sb at 2.28 Å and 4 La at 2.39 to 2.61 Å, and lies 1.14 Å from a site of O, which in the perfect crystal has 4 neighbours at a mean 2.39 Å. The host's other largest moves are O by 1.14 Å, La by 0.88 Å, La by 0.88 Å and O by 0.46 Å.", "nearest_atoms_Å": ["O -0.45 0.27 1.01", "Sb 0.45 -0.27 -1.01", "O 1.33 -0.81 -3.04", "La -0.55 2.58 0.42", "La -2.51 -0.80 0.44", "La -0.54 0.32 3.48", "La 1.81 -1.02 1.31", "La -0.92 0.48 -3.34", "O 1.82 1.60 2.23"]}, "Bader_charges_and_volumes_in_r²SCAN": "Sb -0.29 e and 29.1 Å³; O -1.35 e and 12.0 Å³; the perfect host's La +2.09 e and 18.8 Å³; the perfect host's O -1.39 e and 14.8 Å³", "elastic_dipole_eV": {"r²SCAN": [34.2, 28.1, 33.3, -7.0, 11.4, -4.1], "HSE06": [34.5, 28.7, 34.4, -7.0, 11.6, -4.0], "PBEsol": [31.9, 25.6, 34.0, -6.8, 11.1, -4.1]}, "relaxation_volume_Å3": {"r²SCAN": 45.0, "HSE06": 45.6, "PBEsol": 44.1}, "relaxation_volume_with_the_Fermi_level_at_the_conduction_band_Å3": {"r²SCAN": 44.7, "HSE06": 44.8, "PBEsol": 43.8}}, "saddle": {"charge": -1, "net_spin_μB": 0, "structure_in_r²SCAN": {"point_group_within_0.1_Å": "1", "in_words": "One Sb has 1 O at 2.04 Å and 3 La at 2.87 to 2.98 Å, and lies 1.05 Å from a site of O, which in the perfect crystal has 4 neighbours at a mean 2.39 Å. One O lies between the sites, with 1 Sb at 2.04 Å and 4 La at 2.40 to 2.56 Å. The host's other largest moves are O by 1.17 Å, O by 1.16 Å, La by 0.85 Å and La by 0.69 Å.", "nearest_atoms_Å": ["O 0.34 0.14 -0.95", "Sb -0.34 -0.14 0.95", "La 0.44 0.17 -3.35", "La 2.39 1.35 -0.23", "La 0.43 -2.37 -0.86", "La -1.78 1.56 -0.92", "La 0.80 0.40 3.53", "O -1.48 1.39 3.29", "O 0.55 -2.08 3.30"]}, "Bader_charges_and_volumes_in_r²SCAN": "Sb -0.35 e and 31.5 Å³; O -1.32 e and 11.3 Å³", "elastic_dipole_eV": {"r²SCAN": [36.3, 34.1, 41.3, 1.4, 4.9, 1.6], "HSE06": [36.9, 34.8, 42.4, 1.6, 4.9, 2.0], "PBEsol": [33.3, 31.8, 41.3, 1.7, 4.4, 1.2]}, "relaxation_volume_Å3": {"r²SCAN": 54.0, "HSE06": 54.6, "PBEsol": 52.4}, "relaxation_volume_with_the_Fermi_level_at_the_conduction_band_Å3": {"r²SCAN": 53.7, "HSE06": 53.8, "PBEsol": 52.0}}, "hop": {"largest_moves_between_its_ends": "Sb by (1.0, -1.7, 0.0) Å, O by (-0.2, 0.1, 1.0) Å and O by (0.0, 0.2, -1.0) Å", "barrier_eV": {"r²SCAN": 0.09, "HSE06": 0.01, "PBEsol": 0.2}, "migration_dipole_eV": {"r²SCAN": [5.1, 3.0, 8.0, 1.4, 4.9, 1.6], "HSE06": [5.3, 3.2, 8.0, 1.6, 4.9, 2.0], "PBEsol": [4.5, 3.0, 7.3, 1.7, 4.4, 1.2]}, "migration_volume_Å3": {"r²SCAN": 9.1, "HSE06": 9.0, "PBEsol": 8.3}, "slopes_of_the_barrier": {"meV_per_%_of_biaxial_strain": {"(0 0 1)": {"r²SCAN": 22, "HSE06": 11, "PBEsol": 19}}, "meV_per_%_of_strain_under_uniaxial_stress": {"[1 0 0]": {"r²SCAN": -2, "HSE06": -1, "PBEsol": 4}, "[1 1 0]": {"r²SCAN": 19, "HSE06": 14, "PBEsol": 15}, "[0 1 0]": {"r²SCAN": -4, "HSE06": -7, "PBEsol": -8}}}, "classical_rates_with_an_assumed_prefactor_of_1e13_per_s": {"at_400_°C": "A method's barrier is under 3 kT, so such a rate doesn't apply."}}, "agreement_of_the_methods": "Each of the defect's volumes and slopes has 3 methods. Of the 7 that aren't close to zero, they agree on every sign, and their range is a median 4% of the largest size.", "series_in_r²SCAN": {"hydrostatic_pressure": {"volume_change_%": [-1.5, 0.0, 1.5], "pressure_GPa": [1.79, 0.0, -1.68], "lowest_form": {"mean_distance_from_Sb_to_its_2_nearest_O_Å": [2.263, 2.28, 2.298]}, "saddle": {"mean_distance_from_Sb_to_its_1_nearest_O_Å": [2.036, 2.042, 2.047]}, "barrier_eV": [0.192, 0.094, null], "notes": ["Where the barrier is null for no other reason, the saddle's structure has come level with the lowest form or below it, so the hop has changed."]}, "biaxial_strain_on_(0 0 1)": {"strain_%": [-2.0, -1.0, 0.0, 1.0, 2.0], "stress_GPa": [-5.02, -2.41, 0.0, 2.2, 4.2], "volume_change_per_unit_strain": 0.73, "lowest_form": {"mean_distance_from_Sb_to_its_2_nearest_O_Å": [2.292, 2.286, 2.28, 2.275, 2.272]}, "saddle": {"mean_distance_from_Sb_to_its_1_nearest_O_Å": [2.054, 2.049, 2.042, 2.037, 2.04]}, "barrier_eV": [0.053, 0.072, 0.094, 0.114, 0.133]}, "uniaxial_stress_along_[1 0 0]_unless_another_is_named": {"strain_%": [-1.0, 0.0, 1.0], "stress_GPa": [-0.89, 0.0, 0.87], "volume_change_per_unit_strain": 0.14, "lowest_form": {"direction": ["[1 1 0]", null, "[1 0 0]"], "mean_distance_from_Sb_to_its_2_nearest_O_Å": [2.286, 2.28, 2.283]}, "saddle": {"direction": ["[1 1 0]", null, "[0 1 0]"], "mean_distance_from_Sb_to_its_1_nearest_O_Å": [2.043, 2.042, 2.038]}, "barrier_eV": [0.281, 0.094, 0.188]}}, "run_times": ["r²SCAN relaxation and search for lower states of the perfect supercell, in the DFT code (120 atoms): 177 s on 8 vCPUs (AMD EPYC).", "r²SCAN relaxation and search for lower states, in the DFT code (121 atoms): 334 s on 8 vCPUs (AMD EPYC).", "r²SCAN relaxations and searches for lower states under strain of the perfect supercell, in the DFT code, 5 runs (120 atoms): 315 to 698 s each on 8 vCPUs (AMD EPYC).", "r²SCAN relaxations and searches for lower states under strain, in the DFT code (121 atoms): 2,364 s on 8 vCPUs (Intel Xeon).", "r²SCAN saddle search and search for lower states, in the DFT code (121 atoms): 1,379 s on 8 vCPUs (AMD EPYC).", "r²SCAN saddle searches and searches for lower states under strain, in the DFT code (121 atoms): 3,023 s on 8 vCPUs (Intel Xeon).", "HSE06 relaxation and search for lower states of the perfect supercell, in the DFT code (120 atoms): 48 s on one H200.", "HSE06 relaxation and search for lower states, in the DFT code (121 atoms): 33 s on one H100.", "HSE06 saddle search and search for lower states, in the DFT code (121 atoms): 33 s on one H100.", "PBEsol relaxation and search for lower states of the perfect supercell, in the DFT code (120 atoms): 154 s on 8 vCPUs (AMD EPYC).", "PBEsol relaxation and search for lower states, in the DFT code (121 atoms): 288 s on 8 vCPUs (Intel Xeon).", "PBEsol saddle search and search for lower states, in the DFT code (121 atoms): 1,241 s on 8 vCPUs (Intel Xeon)."]}